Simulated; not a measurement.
{"formula": "GaAlAs2", "space_group": "I-42d", "property": "point defect", "of": {"defect": "Ga on Al's site"}, "method": {"name": "HSE06 supercell at one k-point, with the atoms held where r²SCAN left them after a search in PBEsol, and corrected for its size", "program": "VASP 6.6.1, with our DFT code for the band gap and the permittivities, and pydefect 0.10.1 for the correction"}, "notes": ["VASP then ran HSE06 on one of the defect's structures and on the perfect cell, with the atoms held. Those are the states that were stable in r²SCAN or might become so, and the hybrid hasn't tested any other charge. The valence-band top is the perfect cell's highest level, moved by r²SCAN's step from its k-point to the true top, and the gap of 2.1 eV is HSE06's by our DFT code.", "An electron that might trap itself beside it wasn't sought. Only the nearest neighbours are listed, so longer bonds may be left out.", "The remaining notes are on the crystal's structure and ground state.", "The gap in r²SCAN is typically 20 to 30% too narrow, by our tests."], "caution": "Some of these results are doubtful; see the notes after them.", "values": {"host_band_gap_eV": 2.08, "stable_charges": [0], "transition_levels": []}, "structure": {"cell": {"a": 5.672, "c": 11.349}, "sites": [["Ga", "4a", 0, 0, 0], ["Al", "4b", 0, 0, 0.5], ["As", "8d", 0.2501, 0.25, 0.125]], "relaxed_in": "r²SCAN", "starting_structure": "a calculated one from the Alexandria database"}, "ground_state": {"method": "r²SCAN", "program": "our DFT code", "energy_above_hull_meV_per_atom": 4, "magnetic_order": "none"}, "notes_on_the_results": {"notes": ["Charges from +2 to −2 were calculated, in a supercell of 48 atoms whose images lie 10.6 Å apart. There, at one mean-value k-point, away from Γ, VASP relaxed 16 defect structures with PBEsol, and then, with r²SCAN, the best at each charge that the defect held. A relaxation stops, often at its first step in the second functional, once it is predicted to gain under 4 meV more in the first or 8 meV in the second, and that gain is counted. One that runs out of steps may have up to 50 meV left. The size correction (after Kumagai and Oba) uses a static permittivity of 11.7.", "The defect is neutral at every Fermi level, with no level found in the gap. No positive state was found to be stable in the gap. No negative state was found to be stable in the gap.", "Counting from the valence-band top, the study from r²SCAN's energies, in the same gap, has no level in the gap.", "At a charge of 0, it has 4 As at 2.46 Å, where Al had 4 As at 2.46 Å.", "Another form of this crystal is 1 meV per atom lower, so this one may be unstable to a distortion that this supercell can't hold."], "on_the_method": {"known_error": "This sort of defect wasn't checked systematically, but donors' levels deeper than 0.1 eV were 0.3 eV from measured ones on average, and anion vacancies' 0.5 eV."}}, "run_times": {"this_property": ["Our DFT code, r²SCAN single point (8 atoms, 75 k-points): 6 s on 4 vCPUs (AMD EPYC).", "Our DFT code, HSE06 single point with band energies (8 atoms, 75 k-points, bands at 3 k-points): 44 s on 16 vCPUs (AMD EPYC).", "Our DFT code, r²SCAN single point with band energies (8 atoms, 5×5×5 k-mesh, bands at 4 k-points): 7 s on 4 vCPUs (AMD EPYC).", "Our DFT code, r²SCAN DFPT Γ-point phonons, permittivity and Born charges with their ground state (8 atoms, 75 k-points, 7×7×7 k-mesh for the density and further k-points of its own for the field's response): 45 s on 16 vCPUs (AMD EPYC).", "pydefect, finite-size charge corrections, 14 runs: 2 to 3 s each on 4 vCPUs (AMD EPYC), summing to 29 s.", "Its runs, timed or not, include those on the perfect crystal, and the semilocal search for the defect's structures."]}}